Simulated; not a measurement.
{"material": "amorphous SiO₂", "defect": "holes trapped by the film itself, singly and as a closed-shell pair", "method": "These results are calculated by density functional theory, in the hybrid HSE06 unless a key names another functional. The film is modelled by 6 periodic cells, with no surface, which were chosen from 12 for a low energy, a wide gap and few dangling bonds. First the learned potential PET-MAD-S 1.6 quenched them from the melt at about 80 K/ps, with springs to keep hot anions from pairing. r²SCAN then aged each by keeping whichever of over 100 local disturbances lowered it, and r²SCAN+rVV10 relaxed it to zero stress. Plain r²SCAN then relaxed its atoms once more. Each site is one cell, with the deepest trap that was found in it at each charge. A pair can lie elsewhere than a single carrier, or switch several bonds, so U needn't be one trap's. Our plane-wave PAW DFT code relaxed each charge at fixed volume and spin, first in r²SCAN (500 eV) from distorted starts and from the neighbouring charges' structures, and then in HSE06 (450 eV) from the best of those, at the k-point (¼, ¼, ¼), with Γ too for the band edges. Spin–orbit coupling and zero-point motion are left out. Charged cells have Kumagai and Oba's correction, and vertical levels that of Gake et al., both in our own code, with the film's dielectric constants from perturbation theory in r²SCAN, at Γ in one to three of its cells.", "known_error": "In our tests, mostly on vacancies, H and main-group guests in oxides and nitrides, a site's thermodynamic level in HSE06 moved by 0.05 eV in VASP at the same structures (root mean square), by 0.2 in a cell four times as large, and by 0.2 with 60% more starts, which moved a mean of six sites by 0.1. Most hardly moved, and a few by 1 eV or more. Those starts moved HSE06's vertical levels by 0.4 eV, and formation energies in both HSE06 and r²SCAN by 0.2, apart from two sites in Si₃N₄. Where we compared them, HSE06's gaps of such cells lay from about 1.5 eV under measured ones (SiO₂ and AlN) to about 1 over (Nb₂O₅), so whether a level near an edge is in a real film's gap isn't settled.", "check_against_measurements": "In HSE06, eleven vertical levels in amorphous oxides were 0.9 eV from measured absorption, photoemission and detrapping energies (root mean square), which misses our bar of 0.6, though an absorption also has the attraction that these leave out. The error in a change was 1.2 eV, against 2.1 for predicting none. HSE06's thermodynamic levels in two silicate glasses failed against redox potentials in melts: under 80% of pairs were in order, and changes were worse than predicting none. A melt compensates each charge and these cells don't, and the errors follow the defect's charge, by about 1 eV for each unit.", "warnings": ["Some of these results are doubtful; see the notes after them."], "definitions": "A level is the Fermi level at which two relaxed charges are equal in energy, whatever barrier lies between them. A vertical level keeps the atoms of its first charge, and has no attraction between electron and hole. Each method's edges are its own highest filled and lowest empty levels of the same cell with nothing added. They can be tail states, and they and the film's own traps can lie on the miscoordinated atoms that a fast quench leaves. U is the level at which a charge gains an electron less that at which it loses one. A carrier counts as spread if under about half of it lies in a sphere of 15 atoms' volume. So small a cell can't hold a shallow, hydrogen-like state. A state with no unpaired electron is spin-restricted. Each method has its own state of each charge, which is the lowest that it found, except that one with a spread carrier has to be 0.7 eV lower to count. Charges that weren't tried can be lower, as the film itself can trap further carriers. A bond is any contact within 0.45 Å of the covalent radii's sum that no third atom bridges at over 80°. An atom's spin or share is that in its Voronoi cell.", "charges_tried": ["+2", "+1", "0"], "site": "5 of 6", "the_host_cells_atoms_by_number_of_bonds_in_r2scan": {"O": {"2": 72}, "Si": {"4": 36}}, "structure_before_relaxing_made_from_the_r2scan_host": {"lattice_angstrom": [[11.877, -0.06, -0.297], [-0.068, 11.385, -0.465], [-0.317, -0.476, 11.243]], "positions_angstrom": {"O1": [5.76, 6.25, 10.24], "O2": [6.48, -0.36, 7.38], "O3": [9.84, 4.15, 0.96], "O4": [4.8, 6.81, 7.69], "O5": [5.25, 3.54, -0.12], "O6": [11.4, 9.49, 7.95], "O7": [1.22, 1.02, 10.57], "O8": [0.94, 4.47, 8.99], "O9": [3.06, 2.71, 9.34], "O10": [4.76, 6.53, 3.7], "O11": [6.75, 5.13, 1.15], "O12": [8.39, 1.08, 6.36], "O13": [3.46, 5.29, 9.33], "O14": [11.2, 0.19, 5.59], "O15": [4.84, 10.05, 8.8], "O16": [8.43, 9.53, -0.23], "O17": [0.31, 7.93, 6.27], "O18": [10.52, 5.15, 7.31], "O19": [1.69, 4.62, 3.09], "O20": [1.73, 10.85, 5.32], "O21": [11.64, 9.66, 3.37], "O22": [7.74, 4.56, 10.16], "O23": [7.79, 10.16, 4.8], "O24": [3.38, 1.71, 6.04], "O25": [1.14, 8.69, 1.66], "O26": [3.09, -0.08, 7.99], "O27": [7.16, 10.96, 9.42], "O28": [11.54, 10.78, 1.01], "O29": [11.13, 3.67, 3.34], "O30": [5.88, 9.14, 3.41], "O31": [1.48, 3.14, 5.09], "O32": [8.21, 7.13, 0.59], "O33": [2.55, 6.49, 1.58], "O34": [5.38, 1.32, 9.15], "O35": [4.0, 4.14, 4.92], "O36": [0.9, 0.68, 3.74], "O37": [10.39, 8.42, 1.27], "O38": [9.08, 2.22, 2.79], "O39": [0.43, 2.06, 1.6], "O40": [10.5, 5.2, 9.89], "O41": [5.85, 4.47, 8.34], "O42": [8.43, 3.48, 5.41], "O43": [0.14, 6.98, 8.76], "O44": [8.76, 6.06, 5.4], "O45": [2.18, 11.55, 1.0], "O46": [9.72, 10.61, 9.69], "O47": [0.37, 5.49, 5.24], "O48": [2.37, 10.06, 9.78], "O49": [11.27, 2.87, 10.47], "O50": [2.61, 6.65, 6.09], "O51": [4.87, 4.12, 2.52], "O52": [2.78, 4.05, 7.15], "O53": [8.74, 4.79, 3.16], "O54": [9.83, 7.63, 7.18], "O55": [2.08, 3.88, 0.6], "O56": [8.58, 0.67, 0.89], "O57": [3.46, 8.61, 2.96], "O58": [8.94, 10.24, 7.17], "O59": [8.21, 9.15, 2.38], "O60": [2.93, 8.65, 7.65], "O61": [7.23, 0.16, 3.11], "O62": [4.5, 8.36, 5.51], "O63": [6.49, 4.88, 4.53], "O64": [12.04, 5.45, 0.88], "O65": [10.86, 0.6, 8.24], "O66": [10.53, 2.55, 6.63], "O67": [8.22, 3.13, 7.99], "O68": [8.02, 5.79, 7.86], "O69": [1.38, 7.4, 3.87], "O70": [1.12, 1.52, 7.31], "O71": [4.06, 1.26, -0.15], "O72": [6.72, 2.42, 1.75], "Si73": [2.38, 0.64, 6.76], "Si74": [1.17, 6.89, 5.38], "Si75": [8.08, 4.83, 4.62], "Si76": [5.0, 4.93, 3.92], "Si77": [8.91, 2.57, 6.63], "Si78": [0.38, 11.02, 4.43], "Si79": [1.68, 5.13, 1.58], "Si80": [2.34, -0.01, 11.17], "Si81": [4.96, 5.73, 8.9], "Si82": [11.41, 1.22, 6.86], "Si83": [0.97, 2.71, 0.21], "Si84": [2.16, 7.78, 2.51], "Si85": [0.64, 4.23, 4.26], "Si86": [2.52, 4.12, 8.73], "Si87": [3.27, 9.99, 8.44], "Si88": [7.87, 1.35, 2.16], "Si89": [11.62, 9.34, 1.76], "Si90": [11.41, 7.98, 7.39], "Si91": [5.91, 3.77, 1.33], "Si92": [10.19, 10.55, 8.15], "Si93": [8.62, 11.03, -0.79], "Si94": [7.47, 4.44, 8.57], "Si95": [5.99, -0.18, 8.91], "Si96": [4.7, 8.15, 3.91], "Si97": [9.28, 6.15, 6.92], "Si98": [3.75, 7.59, 6.74], "Si99": [-0.37, 5.43, 8.9], "Si100": [9.73, 3.69, 2.53], "Si101": [0.83, 0.6, 2.14], "Si102": [4.27, 1.99, 10.14], "Si103": [7.25, 6.03, -0.09], "Si104": [7.87, 10.96, 6.2], "Si105": [8.8, 8.56, 1.0], "Si106": [10.65, 4.21, 11.17], "Si107": [7.23, 10.04, 3.3], "Si108": [2.95, 3.27, 5.77]}}, "gap_in_hse06_ev": 7.45, "gap_in_r2scan_ev": 6.3, "levels": [{"charges": "+2/+1", "above_valence_edge_in_hse06_ev": null, "below_conduction_edge_in_hse06_ev": null, "notes_on_hse06": ["Here there is no value, as a carrier is spread over the cell at charge +2."]}, {"charges": "+1/0", "above_valence_edge_in_hse06_ev": -0.24, "below_conduction_edge_in_hse06_ev": 7.69, "notes_on_hse06": ["Here it lies below the valence edge, so charge +1 is at best metastable."]}, {"charges": "+2/0", "above_valence_edge_in_hse06_ev": null, "below_conduction_edge_in_hse06_ev": null, "notes_on_hse06": ["Here there is no value, as a carrier is spread over the cell at charge +2."]}], "vertical_levels": [{"from_charge": "+1", "to_charge": "0", "above_valence_edge_in_hse06_ev": 0.96, "below_conduction_edge_in_hse06_ev": 6.49}], "states_in_hse06": [{"charge": "+2", "unpaired_electrons": 0, "carriers": "some spread over the cell", "unpaired_electrons_tried_in_either_method": [0], "starts": {"HSE06": 6, "r²SCAN": 16}, "largest_force_ev_per_angstrom": 0.019}, {"charge": "+1", "unpaired_electrons": 1, "carriers": "bound", "correction_included_in_hse06_ev": 0.42, "atoms_with_most_spin": [{"atom": "O31", "spin": 0.57, "bonds": "Si at 1.67, Si at 1.71 Å"}, {"atom": "O47", "spin": 0.19, "bonds": "Si at 1.61, Si at 1.65 Å"}], "other_minima": [{"uncorrected_energy_over_this_in_hse06_ev": 0.06, "unpaired_electrons": 1}], "unpaired_electrons_tried_in_either_method": [1], "starts": {"HSE06": 6, "r²SCAN": 6}, "largest_force_ev_per_angstrom": 0.02, "relaxed_positions_of_atoms_that_moved_over_0.15_angstrom": {"O31": [1.46, 3.25, 5.2]}}, {"charge": "0", "unpaired_electrons": 0, "lowest_of_the_charges_tried_at_fermi_levels": "throughout the gap", "unpaired_electrons_tried_in_either_method": [0], "starts": {"HSE06": 2, "r²SCAN": 1}, "largest_force_ev_per_angstrom": 0.021}], "notes_on_the_results": {"warnings": ["HSE06 often shares a hole between two O in silica, as at five of our six sites of Al there, where spin resonance finds it on one."]}}